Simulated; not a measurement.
{"series": "Ions by the loss of H from HfH2X2, in the gas", "what_changes": "the ligand X", "about": "These values are gathered from the members' own records, and the series may have further members that aren't given here. A pair of members is compared in the methods that have both. The methods disagree on it if two put it in opposite orders, each by more than any stated margin, and it's otherwise too close to tell if one is within that margin. Signs are counted likewise. A percentage is null where the mean size is within the margin. Agreement between methods doesn't show that they're right.", "quantities": [{"quantity": "the threshold at 0 K of dissociative attachment, with the electron on what is lost, in eV", "methods_and_checks": ["A threshold is the least energy that an electron has to bring for the parts at rest, with no barrier or resonance calculated, and a negative one means that the step gives out energy. Single points in PySCF, in a triple-zeta basis with diffuse functions (quadruple zeta for CCSD(T)), on ωB97X-D3(BJ) structures, with a shared spin–orbit shift and, unless the value is vertical, zero-point energy. A member may never have been made. Each ion has the lowest form that any start reached. Other isomers weren't searched for, and may lie lower. Thresholds of attachment aren't checked against measurements."], "members": [{"member": "e⁻ + HfCp2H2 → HfCp2H + H⁻ (X = Cp)", "ωB97M-V": 2.4, "PBE0-D3(BJ)": 2.42, "r²SCAN-D4": 2.37, "B2GP-PLYP-D3(BJ)": 2.59}, {"member": "e⁻ + HfH2F2 → HfHF2 + H⁻ (X = F)", "ωB97M-V": 2.7, "PBE0-D3(BJ)": 2.71, "r²SCAN-D4": 2.64, "B2GP-PLYP-D3(BJ)": 2.85, "CCSD(T)": 2.71}, {"member": "e⁻ + HfH2Cl2 → HfHCl2 + H⁻ (X = Cl)", "ωB97M-V": 2.56, "PBE0-D3(BJ)": 2.59, "r²SCAN-D4": 2.53, "B2GP-PLYP-D3(BJ)": 2.72, "CCSD(T)": 2.58}], "agreement": {"margin": 0.05, "all methods": {"on_each_member's_sign": {"agree": 3, "disagree": 0}, "on_each_pair's_order": {"agree": 3, "disagree": 0}}, "PBE0-D3(BJ) against ωB97M-V": {"on_each_member's_sign": {"agree": 3, "disagree": 0}, "on_each_pair's_order": {"agree": 3, "disagree": 0}, "mean_difference": 0.02, "mean_absolute_difference_as_percent_of_the_mean_size": 0.8, "mean_absolute_difference_in_changes_between_members_as_percent_of_their_mean_size": 6.7}, "r²SCAN-D4 against ωB97M-V": {"on_each_member's_sign": {"agree": 3, "disagree": 0}, "on_each_pair's_order": {"agree": 3, "disagree": 0}, "mean_difference": -0.04, "mean_absolute_difference_as_percent_of_the_mean_size": 1.6, "mean_absolute_difference_in_changes_between_members_as_percent_of_their_mean_size": 10.0}, "B2GP-PLYP-D3(BJ) against ωB97M-V": {"on_each_member's_sign": {"agree": 3, "disagree": 0}, "on_each_pair's_order": {"agree": 3, "disagree": 0}, "mean_difference": 0.167, "mean_absolute_difference_as_percent_of_the_mean_size": 6.5, "mean_absolute_difference_in_changes_between_members_as_percent_of_their_mean_size": 13.3}, "CCSD(T) against ωB97M-V": {"on_each_member's_sign": {"agree": 2, "disagree": 0}, "on_each_pair's_order": {"agree": 1, "disagree": 0}, "mean_difference": 0.015, "mean_absolute_difference_as_percent_of_the_mean_size": 0.6, "mean_absolute_difference_in_changes_between_members_as_percent_of_their_mean_size": 7.1}}}, {"quantity": "the threshold at 0 K of dissociative ionisation, in eV", "methods_and_checks": ["A threshold is the least energy that an electron has to bring for the parts at rest, with no barrier or resonance calculated, and a negative one means that the step gives out energy. Single points in PySCF, in a triple-zeta basis with diffuse functions (quadruple zeta for CCSD(T)), on ωB97X-D3(BJ) structures, with a shared spin–orbit shift and, unless the value is vertical, zero-point energy. A member may never have been made. Each ion has the lowest form that any start reached. Other isomers weren't searched for, and may lie lower. The check that follows covers only the members that are marked as within it. On 16 measured thresholds of dissociative ionisation (of halomethanes, three hydrides and three carbonyls), ωB97M-V is off by a mean of 0.25 eV (2.1%), which passes the limit of 3% that was set beforehand, as do its trends."], "members": [{"member": "e⁻ + HfCp2H2 → HfCp2H⁺ + H + 2 e⁻ (X = Cp)", "ωB97M-V": 8.81, "PBE0-D3(BJ)": 8.67, "r²SCAN-D4": 8.83, "B2GP-PLYP-D3(BJ)": 8.74}, {"member": "e⁻ + HfH2F2 → HfHF2⁺ + H + 2 e⁻ (X = F)", "ωB97M-V": 11.12, "PBE0-D3(BJ)": 10.99, "r²SCAN-D4": 11.04, "B2GP-PLYP-D3(BJ)": 11.05, "CCSD(T)": 11.11}, {"member": "e⁻ + HfH2Cl2 → HfHCl2⁺ + H + 2 e⁻ (X = Cl)", "ωB97M-V": 10.9, "PBE0-D3(BJ)": 10.72, "r²SCAN-D4": 10.79, "B2GP-PLYP-D3(BJ)": 10.79, "CCSD(T)": 10.89}], "agreement": {"margin": 0.05, "all methods": {"on_each_member's_sign": {"agree": 3, "disagree": 0}, "on_each_pair's_order": {"agree": 3, "disagree": 0}}, "PBE0-D3(BJ) against ωB97M-V": {"on_each_member's_sign": {"agree": 3, "disagree": 0}, "on_each_pair's_order": {"agree": 3, "disagree": 0}, "mean_difference": -0.15, "mean_absolute_difference_as_percent_of_the_mean_size": 1.5, "mean_absolute_difference_in_changes_between_members_as_percent_of_their_mean_size": 2.2}, "r²SCAN-D4 against ωB97M-V": {"on_each_member's_sign": {"agree": 3, "disagree": 0}, "on_each_pair's_order": {"agree": 3, "disagree": 0}, "mean_difference": -0.0567, "mean_absolute_difference_as_percent_of_the_mean_size": 0.7, "mean_absolute_difference_in_changes_between_members_as_percent_of_their_mean_size": 5.6}, "B2GP-PLYP-D3(BJ) against ωB97M-V": {"on_each_member's_sign": {"agree": 3, "disagree": 0}, "on_each_pair's_order": {"agree": 3, "disagree": 0}, "mean_difference": -0.0833, "mean_absolute_difference_as_percent_of_the_mean_size": 0.8, "mean_absolute_difference_in_changes_between_members_as_percent_of_their_mean_size": 1.7}, "CCSD(T) against ωB97M-V": {"on_each_member's_sign": {"agree": 2, "disagree": 0}, "on_each_pair's_order": {"agree": 1, "disagree": 0}, "mean_difference": -0.01, "mean_absolute_difference_as_percent_of_the_mean_size": 0.1, "mean_absolute_difference_in_changes_between_members_as_percent_of_their_mean_size": 0.0}}}, {"quantity": "the threshold at 0 K of dissociative attachment, with the electron on what remains, in eV", "methods_and_checks": ["A threshold is the least energy that an electron has to bring for the parts at rest, with no barrier or resonance calculated, and a negative one means that the step gives out energy. Single points in PySCF, in a triple-zeta basis with diffuse functions (quadruple zeta for CCSD(T)), on ωB97X-D3(BJ) structures, with a shared spin–orbit shift and, unless the value is vertical, zero-point energy. A member may never have been made. Each ion has the lowest form that any start reached. Other isomers weren't searched for, and may lie lower. Thresholds of attachment aren't checked against measurements."], "members": [{"member": "e⁻ + HfCp2H2 → HfCp2H⁻ + H (X = Cp)", "note": "The methods disagree on the spin of HfCp2H⁻: the singlet is lower in B2GP-PLYP-D3(BJ), by up to 0.05 eV. The relaxed HfCp2H⁻ is taken as the triplet in every method.", "ωB97M-V": 3.06, "PBE0-D3(BJ)": 2.75, "r²SCAN-D4": 2.73, "B2GP-PLYP-D3(BJ)": 2.95}, {"member": "e⁻ + HfH2F2 → HfHF2⁻ + H (X = F)", "ωB97M-V": 2.6, "PBE0-D3(BJ)": 2.5, "r²SCAN-D4": 2.59, "B2GP-PLYP-D3(BJ)": 2.48, "CCSD(T)": 2.43}, {"member": "e⁻ + HfH2Cl2 → HfHCl2⁻ + H (X = Cl)", "ωB97M-V": 2.28, "PBE0-D3(BJ)": 2.16, "r²SCAN-D4": 2.16, "B2GP-PLYP-D3(BJ)": 2.17, "CCSD(T)": 2.11}], "agreement": {"margin": 0.05, "all methods": {"on_each_member's_sign": {"agree": 3, "disagree": 0}, "on_each_pair's_order": {"agree": 3, "disagree": 0}}, "PBE0-D3(BJ) against ωB97M-V": {"on_each_member's_sign": {"agree": 3, "disagree": 0}, "on_each_pair's_order": {"agree": 3, "disagree": 0}, "mean_difference": -0.177, "mean_absolute_difference_as_percent_of_the_mean_size": 6.7, "mean_absolute_difference_in_changes_between_members_as_percent_of_their_mean_size": 26.9}, "r²SCAN-D4 against ωB97M-V": {"on_each_member's_sign": {"agree": 3, "disagree": 0}, "on_each_pair's_order": {"agree": 3, "disagree": 0}, "mean_difference": -0.153, "mean_absolute_difference_as_percent_of_the_mean_size": 5.8, "mean_absolute_difference_in_changes_between_members_as_percent_of_their_mean_size": 41.0}, "B2GP-PLYP-D3(BJ) against ωB97M-V": {"on_each_member's_sign": {"agree": 3, "disagree": 0}, "on_each_pair's_order": {"agree": 3, "disagree": 0}, "mean_difference": -0.113, "mean_absolute_difference_as_percent_of_the_mean_size": 4.3, "mean_absolute_difference_in_changes_between_members_as_percent_of_their_mean_size": 1.3}, "CCSD(T) against ωB97M-V": {"on_each_member's_sign": {"agree": 2, "disagree": 0}, "on_each_pair's_order": {"agree": 1, "disagree": 0}, "mean_difference": -0.17, "mean_absolute_difference_as_percent_of_the_mean_size": 7.0, "mean_absolute_difference_in_changes_between_members_as_percent_of_their_mean_size": 0.0}}}]}